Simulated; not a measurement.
{"formula": "KCN", "space_group": "Pmmn", "property": "the elastic constants, and the bulk, shear and Young's moduli, in a hybrid", "method": {"name": "small strains in a hybrid, starting from the crystal as relaxed in HSEsol", "program": "dft", "run_in": "HSEsol", "as_run": ["The DFT code strained the relaxed crystal in HSEsol. Its stresses are corrected for a coarse k-mesh by runs of r²SCAN."], "by_quantity": ["bulk modulus: HSEsol, Hill's mean", "elastic constant C₁₁, elastic constant C₁₂, elastic constant C₁₃, elastic constant C₃₃, elastic constant C₄₄, elastic constant C₆₆: HSEsol; in the model cell's axes, which needn't be the real crystal's"], "in_general": "The crystal is strained slightly along each independent direction, in the hybrid that relaxed it and its own magnetic order. Each cell's atoms are relaxed on a coarse k-mesh, and r²SCAN's change of stress on a fine one corrects for that, except in a magnetic or correlated insulator, or where a strain nearly closes r²SCAN's gap. The moduli are Hill's means at 0 K. The DFT code relaxes the crystal and each strained cell's atoms, and gives the stresses. Our own scripts combine them and fit the constants.", "caveats": ["At room temperature it is cubic, with its CN ions oriented at random. This is the ordered orthorhombic form that it takes when cold."]}, "notes": ["The DFT code strained the relaxed crystal in HSEsol. Its stresses are corrected for a coarse k-mesh by runs of r²SCAN."], "caution": "Some of these results are doubtful; see the notes after them.", "structure": {"origin_choice": 2, "cell": {"a": 4.162, "b": 6.059, "c": 5.251}, "sites": [["K", "2a", 0.25, 0.25, 0.2233], ["C", "2b", 0.25, 0.75, 0.3617], ["N", "2b", 0.25, 0.75, 0.14]], "relaxed_in": "HSEsol", "starting_structure": "a calculated one from the Materials Cloud three-dimensional crystals database, as copied in the data set Massive Atomic Diversity"}, "values": {"bulk_modulus_in_GPa": 17, "shear_modulus_in_GPa": 6, "Young's_modulus_in_GPa": 17}, "notes_on_the_results": {"notes": ["Elastic constants in GPa (atoms relaxed under strains of about 1%, x along a and y in the plane of a and b): C₁₁ = 28.2, C₁₂ = 4.2, C₁₃ = 19.8, C₂₂ = 33.0, C₂₃ = 5.9, C₃₃ = 40.5, C₄₄ = 2.5, C₅₅ = 5.7, C₆₆ = 4.7.", "A polycrystal, by Hill's mean: bulk modulus 17.4 GPa, shear modulus 6.2 GPa, Young's modulus 16.5 GPa, Poisson's ratio 0.34. The crystal is so anisotropic that the mean is only a rough guide, since Reuss's and Voigt's bounds put the shear modulus between 5.0 and 7.4 GPa.", "Held at the hybrid's lattice and not its own, and with its atoms relaxed, r²SCAN gives a bulk modulus of 19.6 GPa and a shear modulus of 5.5 GPa."]}, "run_times": {"this_calculation": ["r²SCAN relaxation in a fixed cell for the elastic constants, 7 runs (6 atoms, 144 k-points): from 9 s (4 steps) to 18 s (6 steps) on 4 vCPUs (Intel Xeon), summing to 95 s.", "HSEsol relaxation in a fixed cell for the elastic constants, 6 runs (6 atoms, 36 k-points): from 8 s (1 step) to 82 s (5 steps) on 16 vCPUs, summing to 3.6 min.", "r²SCAN single point for the elastic constants, 12 runs (6 atoms): from 5 s (36 k-points) to 8 s (144 k-points) on 4 vCPUs (Intel Xeon), summing to 78 s.", "Together these used 69 vCPU-minutes."]}}